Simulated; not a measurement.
{"formula": "C14H10MnN6O4", "space_group": "Cc", "property": "magnetocrystalline anisotropy and orbital moments", "method": {"name": "r²SCAN with spin–orbit coupling, in the projected form, by second variation, without the spins' canting", "program": "dft", "known_error": "On insulators with first-row d³ or high-spin d⁵ ions in our tests, it missed the measured anisotropy by up to 0.35 meV per magnetic atom. On eight of those in the DFT code, second variation missed by up to 0.13 meV, which was half of that crystal's measured value, and gave the wrong sign for one with a tiny anisotropy. r²SCAN has no unique form for spins that can tilt. On 60 random magnets with small cells, in the DFT code but with older PAW data and coarser k-meshes, the spin–orbit part in its multicollinear form, which we trust less, differed from the projected form's by a median of 21%, and had the other sign for 6."}, "notes": ["These values belong to the calculated collinear order, which may well not be the real one, and another order would have others.", "The anisotropy is for 0 K, and includes the dipolar energy.", "The remaining notes are on the crystal's structure and ground state.", "Without a U, the gap in r²SCAN+rVV10 of a compound with moments on an open d shell can be several times too narrow.", "r²SCAN+rVV10 can choose the wrong magnetic order, or give one to a crystal that really has none."], "caution": "Some of these results are doubtful; see the notes after them.", "structure": {"cell": {"a": 14.451, "b": 12.419, "c": 9.311, "beta": 108.78}, "sites": [["Mn", "4a", -0.0004, 0.1297, -0.0024], ["C", "4a", 0, 0.4025, 0.8093], ["C", "4a", 0.0109, 0.503, 0.7539], ["C", "4a", 0.0519, 0.0188, 0.2933], ["C", "4a", 0.0824, 0.3593, 0.918], ["C", "4a", 0.1002, 0.4401, 0.3053], ["C", "4a", 0.1713, 0.4159, 0.9682], ["C", "4a", 0.1821, 0.4819, 0.4127], ["C", "4a", 0.2342, 0.1223, 0.7016], ["C", "4a", 0.2759, 0.1731, 0.6034], ["C", "4a", 0.2812, 0.1377, 0.8548], ["C", "4a", 0.3616, 0.2351, 0.657], ["C", "4a", 0.3663, 0.2013, 0.9092], ["C", "4a", 0.4082, 0.2505, 0.8124], ["C", "4a", 0.4587, 0.4609, 0.1918], ["O", "4a", 0.0837, 0.0955, 0.2334], ["O", "4a", 0.0889, 0.0133, 0.9263], ["O", "4a", 0.4243, 0.3883, 0.2553], ["O", "4a", 0.4243, 0.49, 0.0571], ["N", "4a", 0.0964, 0.2633, 0.9948], ["N", "4a", 0.1862, 0.2587, 0.0868], ["N", "4a", 0.2317, 0.349, 0.0726], ["N", "4a", 0.2532, 0.1765, 0.4496], ["N", "4a", 0.3184, 0.2342, 0.4097], ["N", "4a", 0.3842, 0.2697, 0.5324], ["H", "4a", 0.1043, 0.3608, 0.259], ["H", "4a", 0.17, 0.0724, 0.6583], ["H", "4a", 0.1938, 0.1446, 0.3658], ["H", "4a", 0.251, 0.4393, 0.4507], ["H", "4a", 0.2513, 0.1005, 0.9357], ["H", "4a", 0.3038, 0.3597, 0.1394], ["H", "4a", 0.4001, 0.2113, 0.0304], ["H", "4a", 0.4313, 0.1409, 0.2727], ["H", "4a", 0.4493, 0.0399, 0.6689], ["H", "4a", 0.4745, 0.2975, 0.8548]], "relaxed_in": "r²SCAN+rVV10", "starting_structure": "a measured one from the Crystallography Open Database"}, "values": {"anisotropy_constant_MJ_per_m3": 0.0028, "anisotropy_energy_meV_per_magnetic_atom": 0.0069, "easy_axis": "[3 0 −1]", "hard_axis": "[0.32 0 1]", "direction_is_clear_of_the_known_error": false}, "ground_state": {"method": "r²SCAN+rVV10", "program": "dft", "energy_above_hull_meV_per_atom": 244, "magnetic_order": "antiferromagnetic"}, "notes_on_the_results": {"notes": ["In the calculated order, spins are opposed in all of the Mn–Mn pairs at 5.66 Å and in all at 7.82 Å. The real crystal's pattern can be another.", "Spin–orbit coupling is added to the collinear state by second variation. In r²SCAN the spin moments within atomic spheres are Mn ±4.22 μB. Without spin–orbit coupling, and on a rough k-mesh, the gap is about 1.9 eV.", "The easiest direction comes out as [3 0 −1]. Spins along b cost 0.0069 meV per magnetic atom more, and along [0.32 0 1], the hardest, 0.0267. The barrier between the first two is K = 0.0028 MJ/m³. K is less than semilocal functionals usually miss by in an insulator, so which direction is easier isn't settled.", "In meV per magnetic atom, the energy along b less that along [3 0 −1] is made of +0.0041 from spin–orbit coupling in second variation and +0.0028 from the dipolar fields between the atoms (without a sample's shape). Half the change in each element's spin–orbit energy is Mn +0.0042, C −0.0002, O +0.0001, N +0.0000, H +0.0000. That splits what two elements cause together equally between them, and would add up to the first part if second order were exact.", "Orbital moments projected on orthogonalised (Löwdin) atomic orbitals are all under 0.002 μB.", "The dipolar part is summed over the spin density of the run without spin–orbit coupling. It leaves out each atom's field on itself, taking an atom to be all the points that lie nearest to it. With touching spheres as the atoms, it would be +0.0026 meV per magnetic atom, in place of +0.0028.", "In its projected form, r²SCAN sees the spin density only along the direction that is being tested, so a tilt of the spins away from that direction has no exchange field. Symmetry lets the spins cant when they lie along some of these directions. The projected form leaves out the energy of that canting, which can exceed the whole anisotropy, and reverse its sign. Second variation in the multicollinear form, which includes canting but can also give an ion a false anisotropy, above all one of spin ½, would make the whole energy along b less that along [3 0 −1] +0.0110 meV per magnetic atom, in place of +0.0069.", "The finest k-mesh has 96 points, with a smearing of 0.05 eV. The directions are compared by their free energies at that smearing. The PAW data and the cutoff, of 594 eV, are the defaults of the DFT code."]}, "run_times": {"this_property": ["r²SCAN single point (70 atoms, 12 k-points, spin-polarised): 88 s on 8 vCPUs (Intel Xeon).", "NumPy and SciPy, dipolar sum over the spin density: 2.4 min on 8 vCPUs (Intel Xeon).", "r²SCAN single point with force-theorem magnetic anisotropy, continued from the converged state, 3 runs (70 atoms, 12 k-points, spin-polarised): from 2.4 min to 12 min (96-point k-mesh for the non-self-consistent bands) on 8 vCPUs (Intel Xeon), summing to 25 min.", "Together these used 3.9 vCPU-hours."]}}